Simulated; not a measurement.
{"formula": "CaSeO4", "space_group": "P6_422", "property": "band gap", "method": {"name": "HSE06, without phonons or spin–orbit coupling, but for the values that name the coupling", "program": "dft", "known_error": "In our tests on crystals other than halides to which it gave 4 to 6 eV, HSE06 missed 14 measured band gaps by 0.4 eV on average, nearly always too narrow, and 28 edges of absorption by as much, either way."}, "caution": "The crystal's structure or ground state is in some doubt; see the notes after the results.", "structure": {"cell": {"a": 7.177, "c": 6.612}, "sites": [["Ca", "3c", 0.5, 0, 0], ["Se", "3d", 0.5, 0, 0.5], ["O", "12k", 0.1434, 0.4423, 0.679]], "relaxed_in": "r²SCAN", "starting_structure": "a guess, made by putting other elements into another crystal's structure, and relaxing or resizing it with learned potentials"}, "values": {"band_gap_eV": 5.99, "gap_type": "direct", "valence_top_at": "Γ", "conduction_bottom_at": "Γ", "least_direct_gap_eV": 5.99, "band_gap_with_spin_orbit_eV": 5.99}, "ground_state": {"method": "r²SCAN", "program": "dft", "energy_above_hull_meV_per_atom": 21, "band_gap_eV": 4.72, "magnetic_order": "none"}, "notes_on_the_results": {"notes": ["Spin–orbit coupling doesn't change the gap in r²SCAN on this structure, and so is taken not to change HSE06's.", "The remaining notes are on the crystal's structure and ground state.", "The crystal lies 21 meV per atom above another structure of this formula, one from the Materials Project in space group Cmce."]}, "run_times": {"this_property": ["HSE06 single point with band energies (18 atoms, 3×3×3 k-mesh, bands at 5 k-points): 38 s on 16 vCPUs (AMD EPYC).", "r²SCAN+SOC single point with band energies (18 atoms, 4×4×4 k-mesh, with a search for the band edges over many further k-points): 46 s on 16 vCPUs (AMD EPYC).", "Together these used 22 vCPU-minutes.", "Of these, the runs added for a study of the band edges with spin–orbit coupling (methods run: r²SCAN+SOC) used 12 vCPU-minutes.", "A calculation may also rest on runs that weren't added for it."]}}